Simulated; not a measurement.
{"formula": "BaPd2Sn2", "space_group": "P2_1/m", "property": "Bader charges", "method": {"name": "r²SCAN, with Bader's analysis of the density", "program": "our DFT code", "known_error": "In our tests on over 100 crystals, our DFT code's and VASP's mean charges of an element differed by 0.01 e in the median, and by about 0.3 e at most, in perchlorates, where our DFT code's match a calculation with all the electrons."}, "notes": ["Sites are numbered by element in the order of the structure's list, and are given only where an element's atoms differ by 0.05 e or more.", "A Bader charge is not an oxidation state: in a salt it's usually smaller, and in an alloy it also counts how the atoms share the space.", "Our own script averages the atoms' charges, and gives any maximum of the density on a bond between two like atoms of a non-metal or metalloid to those atoms.", "Electrons between the atoms, as in an electride, count as an atom's unless the density has a maximum there.", "The values leave out spin–orbit coupling."], "structure": {"cell": {"a": 4.843, "b": 4.776, "c": 10.611, "beta": 92.14}, "sites": [["Ba", "2e", 0.2352, 0.25, 0.2467], ["Pd", "2e", 0.264, 0.25, 0.6287], ["Pd", "2e", 0.8056, 0.25, 0.0028], ["Sn", "2e", 0.2922, 0.25, 0.8896], ["Sn", "2e", 0.7535, 0.25, 0.5003]], "relaxed_in": "r²SCAN", "starting_structure": "a calculated one from the Open Quantum Materials Database"}, "values": {"mean_charges_e": {"Ba": 1.28, "Pd": -0.82, "Sn": 0.17}, "charges_of_unlike_sites_e": {"Pd1": -0.89, "Pd2": -0.74, "Sn1": 0.22, "Sn2": 0.13}, "mean_basin_volumes_Å3": {"Ba": 26.1, "Pd": 23.8, "Sn": 24.4}}, "ground_state": {"method": "r²SCAN", "program": "our DFT code", "energy_above_hull_meV_per_atom": 0, "magnetic_order": "none"}, "run_times": {"this_property": ["Our DFT code, r²SCAN single point with Bader charges (10 atoms, 360 k-points): 19 s on 16 vCPUs (Intel Xeon)."]}}